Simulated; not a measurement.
{"formula": "Zr3NiPtAuZn3", "space_group": "P-6", "property": "plasma frequency and Fermi velocity", "method": {"name": "r²SCAN", "program": "The DFT code and BoltzTraP2 26.3.1", "known_error": "In our tests on 28 metals, its plasma frequencies missed the measured ones by 13% in the median and were mostly too high, most of all in the magnets Fe and FeSn, at 1.7 and 2.6 times the measured."}, "notes": ["BoltzTraP2 interpolated the bands from 150 irreducible k-points. The sums over the Fermi surface are at 300 K, without spin–orbit coupling. The plasma frequency is Drude's, unscreened. All electrons are taken to have one mean free path λ, which isn't calculated. Correlations that make electrons heavier are left out."], "values": {"plasma_frequency_eV": 3.32, "rms_fermi_velocity_1e5_m_per_s": 3.59, "resistivity_times_mean_free_path_1e-16_ohm_m2": 17.1, "lowest_plasma_frequency_eV": 2.22, "highest_plasma_frequency_eV": 4.82, "resistivity_times_mean_free_path_along_best_axis_1e-16_ohm_m2": 8.67, "resistivity_times_mean_free_path_along_worst_axis_1e-16_ohm_m2": 33.3}, "structure": {"cell": {"a": 7.137, "c": 3.463}, "sites": [["Zr", "3j", 0.0688, 0.3233, 0], ["Ni", "1b", 0, 0, 0.5], ["Pt", "1d", "1/3", "2/3", 0.5], ["Au", "1e", "2/3", "1/3", 0], ["Zn", "3k", 0.3877, 0.3244, 0.5]], "relaxed_in": "r²SCAN", "starting_structure": "a calculated one from the Open Quantum Materials Database"}, "ground_state": {"method": "r²SCAN", "program": "dft", "energy_above_hull_meV_per_atom": 0, "magnetic_order": "none"}, "notes_on_the_results": {"notes": ["The plasma frequency is 2.22 eV in the ab plane and 4.82 along c, with a root mean square of 3.32. On their own k-mesh, these sums have 0.55 states per eV and atom at the Fermi level.", "The resistivity times λ is 33.3 × 10⁻¹⁶ Ω m² in the ab plane and 8.67 along c, with a harmonic mean of 17.1."]}, "run_times": {"this_property": ["r²SCAN single point with band energies (9 atoms, 396 k-points, bands at 63 k-points): 21 s on 4 vCPUs (AMD EPYC).", "r²SCAN single point with band energies, 2 runs (9 atoms, 396 k-points): 11 s (bands at 150 k-points) and 21 s (bands at 320 k-points) on 16 vCPUs (AMD EPYC).", "BoltzTraP2, band interpolation and Boltzmann transport, 2 runs (9 atoms, 6 bands): 3 s (150 irreducible k-points) and 4 s (63 irreducible k-points) on 4 vCPUs (AMD EPYC).", "Together these used 10 vCPU-minutes."]}}